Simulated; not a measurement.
{"step": "Al(CH3CH(CH2)CH3)3I* → Al(CH3CH(CH2)CH3)2I* + CH3CH(CH2)CH3*", "abbreviations": {"CH3CH(CH2)CH3": "isobutyl, C4H9"}, "face": "θ-CuAl₂(101)", "about": "Part of a network of reactions for the thermal atomic layer deposition of CuAl2 on itself. The slab was cut from the crystal at rev-vdW-DF2's lattice (a = 6.044, c = 4.870 Å), and is 6.3 Å thick, with its lowest 42% of atoms held and Al and Cu outermost. In rev-vdW-DF2 its surface energy is 20% above that of the lowest face that was tried, (001), at chemical potentials midway between those of the film's equilibria with its two neighbouring solids. By rev-vdW-DF2's static energies this ending would take up more Al even at the film's Al-poor limit, so a lone fragment here binds to a face that would probably be partly covered. The film is taken to be this form of the crystal, though it may grow in another, or be amorphous.", "method": "Plane-wave PAW DFT in our DFT code. rev-vdW-DF2 made the structures and vibrations, from starts that learned potentials proposed, and r²SCAN+rVV10, optB88-vdW and RPBE are single points on those structures. optB88-vdW is close kin to rev-vdW-DF2, so their agreement shows little, and RPBE has no dispersion, so it binds large fragments too weakly. A star marks what is adsorbed. Each fragment is alone in its cell on a clean face, where a film that grows is crowded and rough. Energies are electronic, with no zero-point energy unless they say so. The slab is Al64Cu32, with its lowest 40 atoms held, in a cell of 1.88 nm² by 27.5 Å, with a dipole correction. Its k-mesh is 2×2 shifted for structures and 2×2 shifted for energies, which are extrapolated from a Gaussian smearing of 0.2 eV. Each energy had a search for lower electronic states. rev-vdW-DF2's also tested for a magnet, and the other methods have spin only where it found one. Wavenumbers are with the slab held still, so by the reduced mass the stretch of a bond to one of its atoms is too low, by up to about half where that atom is much the lighter. Reactants and products are each at their lowest found, and apart, from runs that aren't among those timed here. Atoms count as bonded within 1.22 times the sum of their covalent radii plus 0.1 Å, and hollows of different stacking aren't told apart.", "search": "The learned potential PET-MAD began 18 scans and 40 guesses with the bonds half made, and refined the lowest, which it also tried at 24 other places. Another learned potential climbed from 32 copies of the lowest tops. DFT tried 4 of the lowest paths, and a lower one may exist. Moves between sites and conformers are taken to be faster than the step. One calculator jumped between all these structures, which is the likely cause of any warning on its trajectory's energy.", "known_errors": ["Against 15 barriers of small molecules on Ru, Rh, Ir and NiAl, derived from measurements (three are those of functionals that match molecular beams, one of them RPBE), the mean absolute error was 0.41 eV (46% of the mean size) in rev-vdW-DF2, 0.50 (55%) in r²SCAN+rVV10, 0.35 (39%) in optB88-vdW and 0.16 (18%) in RPBE. On average rev-vdW-DF2 put the 7 from the gas 0.56 eV (77%) too low, the 5 splittings on the surface 0.29 eV (31%) too low and the 3 recombinations 0.28 eV (22%) too high. In rev-vdW-DF2, 29 differences between them of over 0.2 eV (0.87 on average) were 58% off, and 86% had the right sign. So rev-vdW-DF2 missed our pass mark (0.2 eV and 25%, with differences under 50% off and 85% right in sign). RPBE met it. Trends between faces are barely tested. No measured case had a halogen, a precursor or a large ligand, or was on Mo or a silicide.", "In all 26 whole reactions that were checked against tabulated enthalpies (of metal halides, carbonyls and RuO₄), all four methods put the way from the gaseous precursor to the film too far uphill, by a mean 1.6 to 1.9 eV a molecule (47% to 57% of the mean size). Their spread doesn't show this error, and how it's shared among the steps is unknown.", "A random 162 steps were searched again on PET-MAD alone, about three times as hard and from another seed. In rev-vdW-DF2 its top was over 0.1 eV lower (about 14% of a typical barrier) in 24, and that much higher in 11. Only 10 of the lower ones were converged saddles that lead to the products, and those were at most 0.5 eV lower.", "As a test of the program alone, VASP made r²SCAN+rVV10 single points on the same structures for 1099 steps of smaller fragments without spin. Its barriers differed from our DFT code's by a mean 0.004 eV (0.6% of their mean size), and by at most 0.03."], "outcome": "On the lowest proposed path DFT couldn't converge this step's saddle, so the barrier is only an estimate, which may be too high or too low. The top is no stationary point: DFT relaxed it with its reacting coordinates held where PET-MAD's path was highest, and with springs on any other bond within the adsorbate that was about to part. Its distances from the slab were held too, as a first relaxation slid away from that point or was otherwise unsound. ", "reaction_energy_eV": {"rev-vdW-DF2": -0.56, "r²SCAN+rVV10": -0.76, "optB88-vdW": -0.48, "RPBE": -0.64, "range": "0.28 eV, 46% of their mean size (0.28 eV without RPBE)", "signs": "agree"}, "in_rev-vdW-DF2": {"apart": {"Al(CH3CH(CH2)CH3)3I*": "I to 1 Al and 1 Cu", "Al(CH3CH(CH2)CH3)2I*": "Al to 1 Al and 1 Cu; I to 1 Al and 1 Cu", "CH3CH(CH2)CH3*": "C to 1 Al"}, "at_the_top": {"bonds_to_the_slab_Å": {"C15–Al(s)": [2.02], "I41–Al(s)": [3.17]}, "own_bonds_Å": {"Al1–C2": 1.96, "C2–C5": 1.54, "C5–C7": 1.53, "C5–C11": 1.52, "C15–C18": 1.54, "C18–C20": 1.53, "C18–C24": 1.53, "Al1–C28": 1.96, "C28–C31": 1.54, "C31–C33": 1.53, "C31–C37": 1.53, "Al1–I41": 2.6}, "bader_charge_e": -0.76, "bader_charges_e": {"Al1": 2.11, "C2": -0.71, "C5": 0.09, "C7": 0.02, "C11": 0.01, "C15": -0.66, "C18": 0.08, "C20": 0.02, "C24": 0.02, "C28": -0.71, "C31": 0.09, "C33": 0.03, "C37": 0.01, "I41": -0.68}, "work_function_eV": {"clean": 4.58, "with_it": 3.91}, "largest_move_of_a_slab_atom_Å": 0.15, "wavenumbers_cm-1": "12i 10 16 27 45 47 49 53 58 70 73 83 87 92 108 118 140 151 170 196 221 227 242 243 251 272 288 291 320 352 356 376 385 392 409 428 549 575 596 614 651 659 796 810 816 892 896 900 917 934 936 937 939 942 966 991 1003 1008 1050 1061 1113 1140 1146 1151 1159 1162 1166 1178 1185 1299 1301 1303 1304 1307 1313 1340 1342 1344 1360 1361 1365 1375 1379 1382 1418 1425 1427 1429 1431 1436 1445 1445 1447 1448 1449 1452 2841 2860 2861 2864 2874 2895 2903 2911 2912 2917 2921 2924 2930 2936 2936 2972 2974 2978 2979 2980 2988 2990 2994 2995 2997 2997 3002"}}, "notes": ["Whatever has over nine atoms other than H is in a wider cell than the rest. Each energy is taken against its own cell's clean slab."], "run_times": ["a search for a fragment's poses with the learned potential PET-MAD (137 atoms): 1,539 s on 16 vCPUs (AMD EPYC).", "a search for a step's saddles with the learned potential PET-MAD (137 atoms): 5,186 s on 16 vCPUs (Intel Xeon).", "rev-vdW-DF2 search for a saddle and its ends in our DFT code, with the learned potential PET-MAD choosing the steps, 2 runs (137 atoms): 2,608 to 4,583 s each on 16 vCPUs (AMD EPYC, Intel Xeon).", "rev-vdW-DF2 relaxation of a slab in our DFT code (96 atoms): 142 s on 16 vCPUs (Intel Xeon).", "rev-vdW-DF2 single point on a slab in our DFT code, with a search for lower electronic states, 3 runs (96 to 137 atoms): 43 to 300 s each on 16 vCPUs (AMD EPYC, Intel Xeon).", "r²SCAN+rVV10 single point on a slab in our DFT code, with a search for lower electronic states, 2 runs (96 to 137 atoms): 154 to 483 s each on 16 vCPUs (AMD EPYC, Intel Xeon).", "optB88-vdW single point on a slab in our DFT code, with a search for lower electronic states, 2 runs (96 to 137 atoms): 47 to 51 s each on 16 vCPUs (AMD EPYC, Intel Xeon).", "RPBE single point on a slab in our DFT code, with a search for lower electronic states, 2 runs (96 to 137 atoms): 25 to 44 s each on 16 vCPUs (AMD EPYC, Intel Xeon).", "searches for saddles and their ends with a learned potential, and not DFT (137 atoms): 21 s on one shared H100.", "rev-vdW-DF2 relaxation of a held top in our DFT code, with the learned potential PET-MAD choosing the steps (137 atoms): 110 s on 16 vCPUs (AMD EPYC).", "rev-vdW-DF2 force constants of an adsorbate by finite differences in our DFT code, 7 runs (137 atoms): 677 to 2,275 s each on 16 vCPUs (AMD EPYC, Intel Xeon)."]}